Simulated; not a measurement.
{"series": "Responses to fields and strains: ZrO2 with 2 La on cation sites and 2 Ta on cation sites, in a cell of 32 formula units, as a (001) film", "what_changes": "the strain", "about": "These values are gathered from the members' own records, and the series may have further members that aren't given here. A pair of members is compared in the methods that have both. The methods disagree on it if two put it in opposite orders, each by more than any stated margin, and it's otherwise too close to tell if one is within that margin. Signs are counted likewise. A percentage is null where the mean size is within the margin. Agreement between methods doesn't show that they're right.", "quantities": [{"quantity": "the polar phase's static permittivity normal to the film", "methods_and_checks": ["DFT, for one domain at 0 K, from structures that the learned potential PET-MAD proposed. Each functional has its own relaxations. Against measurements, the static permittivity of stress-free cells in r²SCAN+rVV10 had errors of −31 to +145% (8 values) in HfO2 and its alloys and −11 to +27% (6 values) in ZrO2 and its alloys."], "members": [{"member": "-2%", "r²SCAN+rVV10": 28.8, "r²SCAN": 29.4, "PBEsol": 29.8, "LDA": 29.2}, {"member": "0%", "r²SCAN+rVV10": 29.2, "r²SCAN": 30.4, "PBEsol": 29.9, "LDA": 28.0}, {"member": "2%", "r²SCAN+rVV10": 32.3, "r²SCAN": 35.6, "PBEsol": 32.7, "LDA": 29.4}], "agreement": {"margin": 0.3, "all methods": {"on_each_member's_sign": {"agree": 3, "disagree": 0}, "on_each_pair's_order": {"agree": 1, "disagree": 1, "too_close_to_tell": 1}}, "r²SCAN against r²SCAN+rVV10": {"on_each_member's_sign": {"agree": 3, "disagree": 0}, "on_each_pair's_order": {"agree": 3, "disagree": 0}, "mean_difference": 1.7, "mean_absolute_difference_as_percent_of_the_mean_size": 5.6, "mean_absolute_difference_in_changes_between_members_as_percent_of_their_mean_size": 77.1}, "PBEsol against r²SCAN+rVV10": {"on_each_member's_sign": {"agree": 3, "disagree": 0}, "on_each_pair's_order": {"agree": 2, "disagree": 0, "too_close_to_tell": 1}, "mean_difference": 0.7, "mean_absolute_difference_as_percent_of_the_mean_size": 2.3, "mean_absolute_difference_in_changes_between_members_as_percent_of_their_mean_size": 17.1}, "LDA against r²SCAN+rVV10": {"on_each_member's_sign": {"agree": 3, "disagree": 0}, "on_each_pair's_order": {"agree": 1, "disagree": 1, "too_close_to_tell": 1}, "mean_difference": -1.23, "mean_absolute_difference_as_percent_of_the_mean_size": 5.0, "mean_absolute_difference_in_changes_between_members_as_percent_of_their_mean_size": 94.3}}}, {"quantity": "the polar phase's e33, in C/m²", "methods_and_checks": ["DFT, for one domain at 0 K, from structures that the learned potential PET-MAD proposed. Each functional has its own relaxations. Signs are for an axis along the polarisation, as counted from the fluorite structure. This quantity wasn't checked against measurements in HfO2 or ZrO2."], "members": [{"member": "-2%", "r²SCAN+rVV10": -1.29, "r²SCAN": -1.0, "PBEsol": -1.14, "LDA": -1.53}, {"member": "0%", "r²SCAN+rVV10": -1.89, "r²SCAN": -1.69, "PBEsol": -1.73, "LDA": -1.97}, {"member": "2%", "r²SCAN+rVV10": -2.62, "r²SCAN": -2.76, "PBEsol": -2.41, "LDA": -2.5}], "agreement": {"margin": 0.015, "all methods": {"on_each_member's_sign": {"agree": 3, "disagree": 0}, "on_each_pair's_order": {"agree": 3, "disagree": 0}}, "r²SCAN against r²SCAN+rVV10": {"on_each_member's_sign": {"agree": 3, "disagree": 0}, "on_each_pair's_order": {"agree": 3, "disagree": 0}, "mean_difference": 0.117, "mean_absolute_difference_as_percent_of_the_mean_size": 10.9, "mean_absolute_difference_in_changes_between_members_as_percent_of_their_mean_size": 32.3}, "PBEsol against r²SCAN+rVV10": {"on_each_member's_sign": {"agree": 3, "disagree": 0}, "on_each_pair's_order": {"agree": 3, "disagree": 0}, "mean_difference": 0.173, "mean_absolute_difference_as_percent_of_the_mean_size": 9.0, "mean_absolute_difference_in_changes_between_members_as_percent_of_their_mean_size": 4.5}, "LDA against r²SCAN+rVV10": {"on_each_member's_sign": {"agree": 3, "disagree": 0}, "on_each_pair's_order": {"agree": 3, "disagree": 0}, "mean_difference": -0.0667, "mean_absolute_difference_as_percent_of_the_mean_size": 7.6, "mean_absolute_difference_in_changes_between_members_as_percent_of_their_mean_size": 27.1}}}, {"quantity": "the polar phase's d33 with its plane clamped, in pm/V", "methods_and_checks": ["DFT, for one domain at 0 K, from structures that the learned potential PET-MAD proposed. Each functional has its own relaxations. Signs are for an axis along the polarisation, as counted from the fluorite structure. This quantity wasn't checked against measurements in HfO2 or ZrO2."], "members": [{"member": "-2%", "r²SCAN+rVV10": -3.52, "r²SCAN": -2.67, "PBEsol": -3.14, "LDA": -4.12}, {"member": "0%", "r²SCAN+rVV10": -5.48, "r²SCAN": -4.8, "PBEsol": -5.11, "LDA": -5.71}, {"member": "2%", "note": "Its own record lists a doubt. The polar phase's softest strain has a modulus of 51 GPa in r²SCAN+rVV10, 28 GPa in r²SCAN, 50 GPa in PBEsol and 65 GPa in LDA, so the constants d that involve it are uncertain.", "r²SCAN+rVV10": -8.23, "r²SCAN": -10.31, "PBEsol": -7.75, "LDA": -7.95}], "agreement": {"margin": 0.05, "all methods": {"on_each_member's_sign": {"agree": 3, "disagree": 0}, "on_each_pair's_order": {"agree": 3, "disagree": 0}}, "r²SCAN against r²SCAN+rVV10": {"on_each_member's_sign": {"agree": 3, "disagree": 0}, "on_each_pair's_order": {"agree": 3, "disagree": 0}, "mean_difference": -0.183, "mean_absolute_difference_as_percent_of_the_mean_size": 21.0, "mean_absolute_difference_in_changes_between_members_as_percent_of_their_mean_size": 62.2}, "PBEsol against r²SCAN+rVV10": {"on_each_member's_sign": {"agree": 3, "disagree": 0}, "on_each_pair's_order": {"agree": 3, "disagree": 0}, "mean_difference": 0.41, "mean_absolute_difference_as_percent_of_the_mean_size": 7.1, "mean_absolute_difference_in_changes_between_members_as_percent_of_their_mean_size": 2.3}, "LDA against r²SCAN+rVV10": {"on_each_member's_sign": {"agree": 3, "disagree": 0}, "on_each_pair's_order": {"agree": 3, "disagree": 0}, "mean_difference": -0.183, "mean_absolute_difference_as_percent_of_the_mean_size": 6.4, "mean_absolute_difference_in_changes_between_members_as_percent_of_their_mean_size": 18.7}}}, {"quantity": "the monoclinic phase's static permittivity normal to the film, with its long axis (when stress-free) along the film's normal and its twofold axis in the film's plane", "methods_and_checks": ["DFT, for one domain at 0 K, from structures that the learned potential PET-MAD proposed. Each functional has its own relaxations. Against measurements, the static permittivity of stress-free cells in r²SCAN+rVV10 had errors of −31 to +145% (8 values) in HfO2 and its alloys and −11 to +27% (6 values) in ZrO2 and its alloys."], "members": [{"member": "-2%", "r²SCAN+rVV10": 17.0, "r²SCAN": 17.3, "PBEsol": 17.5, "LDA": 16.6}, {"member": "0%", "r²SCAN+rVV10": 17.4, "r²SCAN": 17.8, "PBEsol": 17.9, "LDA": 16.8}], "agreement": {"margin": 0.2, "all methods": {"on_each_member's_sign": {"agree": 2, "disagree": 0}, "on_each_pair's_order": {"agree": 0, "disagree": 0, "too_close_to_tell": 1}}, "r²SCAN against r²SCAN+rVV10": {"on_each_member's_sign": {"agree": 2, "disagree": 0}, "on_each_pair's_order": {"agree": 1, "disagree": 0}, "mean_difference": 0.35, "mean_absolute_difference_as_percent_of_the_mean_size": 2.0, "mean_absolute_difference_in_changes_between_members_as_percent_of_their_mean_size": 25.0}, "PBEsol against r²SCAN+rVV10": {"on_each_member's_sign": {"agree": 2, "disagree": 0}, "on_each_pair's_order": {"agree": 1, "disagree": 0}, "mean_difference": 0.5, "mean_absolute_difference_as_percent_of_the_mean_size": 2.9, "mean_absolute_difference_in_changes_between_members_as_percent_of_their_mean_size": 0.0}, "LDA against r²SCAN+rVV10": {"on_each_member's_sign": {"agree": 2, "disagree": 0}, "on_each_pair's_order": {"agree": 0, "disagree": 0, "too_close_to_tell": 1}, "mean_difference": -0.5, "mean_absolute_difference_as_percent_of_the_mean_size": 2.9, "mean_absolute_difference_in_changes_between_members_as_percent_of_their_mean_size": 50.0}}}, {"quantity": "the tetragonal phase's static permittivity normal to the film, with its fourfold axis in the film's plane", "methods_and_checks": ["DFT, for one domain at 0 K, from structures that the learned potential PET-MAD proposed. Each functional has its own relaxations. Against measurements, the static permittivity of stress-free cells in r²SCAN+rVV10 had errors of −31 to +145% (8 values) in HfO2 and its alloys and −11 to +27% (6 values) in ZrO2 and its alloys."], "members": [{"member": "0%", "r²SCAN+rVV10": 79.3, "r²SCAN": 80.7, "PBEsol": 102.0, "LDA": 66.8}, {"member": "2%", "note": "In every method the tetragonal cell has distorted with the cell's own period, and only 43 to 50% of the Hf and Zr that could have eight bonds keep them. That can halve its permittivity.", "r²SCAN+rVV10": 57.2, "PBEsol": 52.5, "LDA": 43.8}], "agreement": {"margin": 0.7, "all methods": {"on_each_member's_sign": {"agree": 2, "disagree": 0}, "on_each_pair's_order": {"agree": 1, "disagree": 0}}, "PBEsol against r²SCAN+rVV10": {"on_each_member's_sign": {"agree": 2, "disagree": 0}, "on_each_pair's_order": {"agree": 1, "disagree": 0}, "mean_difference": 9.0, "mean_absolute_difference_as_percent_of_the_mean_size": 20.1, "mean_absolute_difference_in_changes_between_members_as_percent_of_their_mean_size": 124.0}, "LDA against r²SCAN+rVV10": {"on_each_member's_sign": {"agree": 2, "disagree": 0}, "on_each_pair's_order": {"agree": 1, "disagree": 0}, "mean_difference": -13.0, "mean_absolute_difference_as_percent_of_the_mean_size": 19.0, "mean_absolute_difference_in_changes_between_members_as_percent_of_their_mean_size": 4.1}}}]}